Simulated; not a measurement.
{"reaction": "V(NtBu)(OiPr)3 → V(NtBu)(OH)(OiPr)2 + propene", "what": "Loss of an alkene from OiPr in (tert-butylimido)triisopropoxovanadium, in the gas", "ligands": {"NtBu": "tert-butylimido", "OiPr": "isopropoxo", "OH": "hydroxo"}, "about": "Each species is calculated as one uncharged molecule in vacuum, in its lowest form found, whatever its form in a real solid, liquid or vapour. Molecules are chosen to fill series, and some have never been made.", "series": ["Loss of an alkene from OiPr in M(NtBu)(OiPr)3, in the gas"], "method": {"program": "The DFT code, in Gaussian basis sets, with all electrons and scalar relativity (X2C).", "structures": "Shapes, conformers and spins were searched with the learned potential OrbMol-v2. The lowest few of each spin were then relaxed in PBE0-D3(BJ), which also gave the harmonic vibrations. That used x2c-TZVPPall on C and H, and the energies' basis on other atoms.", "energies": "Single points on those structures, each with a search for lower electronic states, in x2c-TZVPPall (quadruple zeta from K on) with added diffuse functions, and with no counterpoise correction. Open shells are unrestricted, and so is a singlet where that lowers it. Each species has the spin that is lowest in ωB97M-V, which is the main method. ωB97M(2) is a double hybrid.", "thermal_terms": "An ideal gas at 1 bar, of rigid rotors with PBE0-D3(BJ)'s unscaled harmonic vibrations. The entropy of modes under about 100 cm⁻¹ is damped by Grimme's formula. Only one conformer counts, so entropies and free energies of floppy molecules are rough. All the methods share these terms, and the spin–orbit shift.", "charges_and_bond_orders": "Intrinsic charges and spin populations come from the DFT code's own form of intrinsic atomic orbitals, and bond orders are Wiberg–Mayer indices in similar orbitals.", "spin_orbit_coupling": "Only degenerate radicals' first-order lowering is counted, from their PBE0 orbitals, or for a free atom from the DFT code's built-in PBE atom."}, "check_against_measurements": "This kind of step is unchecked, as the check had no such case. On 16 measured enthalpies of reductive elimination (of H2, CH4, SiH4 or a halogen, mostly from groups 13 and 14), ωB97M-V is off by a mean of 11 kJ/mol (3.7%), and passes the marks that were set beforehand.", "check_of_the_search": "Of 139 random reactions that were searched again, with 2.5 times the effort and other random starts, 0 of 263 species and 2 of 32 saddles came out over 4 kJ/mol lower. The largest fall in a barrier was 41 kJ/mol (13%). The reaction enthalpies moved by a mean of 0.1 kJ/mol (0.04%). That leaves out 1 whose repeat hadn't ended.", "products_less_reactants": {"enthalpy_at_298_K_kJ_per_mol": {"ωB97M-V": 74.0, "PBE0-D3(BJ)": 83.7, "r²SCAN-D4": 79.4, "ωB97M(2)": 80.3}, "agreement": "The 4 values agree on its sign. They span 10 kJ/mol, or 13% of ωB97M-V's.", "its_parts_kJ_per_mol": {"ωB97M-V electronic energy": 85.1, "spin–orbit shift": 0.0, "PBE0-D3(BJ) zero-point energy": -13.1, "heating to 298 K": 2.1}, "PBE0-D3(BJ)_entropy_at_298_K_J_per_mol_K": 197, "ωB97M-V_Gibbs_energy_at_1_bar_kJ_per_mol": {"298 K": 15, "500 K": -27, "700 K": -70}, "D3(BJ)_dispersion's_part_of_PBE0's_value_kJ_per_mol": 16.8}, "barrier": {"path": "One step, in the reactant's spin, in which a hydrogen moves from the alkyl group's second carbon to the ligand's donor atom, whose bond to that group breaks. No other mechanism was searched, and one may be faster.", "search": "It's the lowest found in 48 tries with the learned potential OrbMol-v2, refined in PBE0-D3(BJ). Only the potential's own saddle, which lies close by, was followed downhill to both sides.", "check_against_measurements": "This kind of step is unchecked, as the check had no such case. A check on 9 measured activation energies (of β-hydride elimination from alkyls of B, Al and Ga, and of the decay of SiH4, Si2H6 and GeH4) missed its marks, as only 5 gave a saddle in PBE0. With ωB97M-V added for such saddles, 9 of the same cases give one, and ωB97M-V is off by a mean of 10 kJ/mol (6.3%), and most on Si2H6, whose saddle lies under its products. Its changes between like molecules are 83% off, and too few are clear for a verdict.", "from_the_separate_reactants_to_the_saddle_without_tunnelling": {"enthalpy_at_298_K_kJ_per_mol": {"ωB97M-V": 255.3, "PBE0-D3(BJ)": 248.6, "r²SCAN-D4": 231.1, "ωB97M(2)": 255.8}, "agreement": "The 4 values agree on its sign. They span 25 kJ/mol, or 10% of ωB97M-V's.", "its_parts_kJ_per_mol": {"ωB97M-V electronic energy": 276.3, "spin–orbit shift": 0.0, "PBE0-D3(BJ) zero-point energy": -22.0, "heating to 298 K": 1.0}, "PBE0-D3(BJ)_entropy_at_298_K_J_per_mol_K": 17, "ωB97M-V_Gibbs_energy_at_1_bar_kJ_per_mol": {"298 K": 250, "500 K": 247, "700 K": 243}, "D3(BJ)_dispersion's_part_of_PBE0's_value_kJ_per_mol": -1.8}, "saddle_in_PBE0-D3(BJ)": {"imaginary_wavenumber_cm⁻¹": 1565, "breaking": [{"bond": "C–H", "length_Å": 1.287, "order": 0.47}, {"bond": "O–C", "length_Å": 2.085, "order": 0.32}], "forming": [{"bond": "O–H", "length_Å": 1.38, "order": 0.29}], "moving_hydrogen's_intrinsic_charge_e": 0.33, "centre's_intrinsic_charge_e": 1.37, "atoms_Å": "V 0.000 0.000 0.000; C -1.859 -0.993 -3.243; C -1.903 -1.542 -1.817; C -3.297 -1.348 -1.221; C -1.543 -3.028 -1.825; N -0.953 -0.836 -1.018; H -2.580 -1.515 -3.877; H -0.864 -1.123 -3.670; H -2.099 0.072 -3.252; H -3.565 -0.290 -1.210; H -3.324 -1.714 -0.193; H -4.045 -1.889 -1.805; H -2.249 -3.590 -2.441; H -1.568 -3.431 -0.812; H -0.539 -3.172 -2.228; C -1.224 3.532 1.217; C -2.096 2.779 0.419; C -2.011 2.747 -1.054; O -1.002 1.075 0.916; H -1.544 3.816 2.212; H -0.519 4.190 0.720; H -0.701 2.361 1.317; H -2.973 2.336 0.875; H -0.996 2.949 -1.393; H -2.349 1.796 -1.459; H -2.666 3.539 -1.437; C 2.258 -0.267 -2.669; C 1.478 0.988 -2.323; C 2.267 2.248 -2.623; O 1.136 0.991 -0.961; H 3.177 -0.311 -2.080; H 1.662 -1.153 -2.443; H 2.521 -0.285 -3.729; H 0.553 0.998 -2.917; H 2.524 2.303 -3.683; H 3.190 2.260 -2.040; H 1.688 3.135 -2.360; C -0.276 -2.940 2.101; C 0.888 -2.526 1.222; C 2.225 -2.927 1.814; O 0.880 -1.133 1.041; H -1.220 -2.625 1.651; H -0.298 -4.023 2.235; H -0.192 -2.468 3.082; H 0.778 -3.006 0.241; H 2.284 -4.011 1.937; H 3.040 -2.605 1.165; H 2.359 -2.458 2.791"}}, "rates": {"method": "Transition-state theory for this one path, with no tunnelling or recrossing. It's capped where the step or its reverse would outrun the collisions of hard spheres 5 Å across. It's the forward rate alone, in the high-pressure limit, so a small molecule at a reactor's pressure can be far slower, and a surface far faster. The rates aren't checked against measurements, and an error of 10 kJ/mol changes one 8-fold at 300 °C. The methods share their entropies, whose error can be tenfold too, and isn't in the spread.", "200 °C": {"log10_of_the_rate_per_s": {"ωB97M-V": -14.3, "PBE0-D3(BJ)": -13.6, "r²SCAN-D4": -11.6, "ωB97M(2)": -14.4}, "spread_across_methods_in_powers_of_ten": 2.7, "in_ωB97M-V": {"set_by": "the saddle", "ΔH_kJ_per_mol": 256, "log10_of_the_prefactor_of_exp(−ΔH/RT)_per_s": 14.0}}, "300 °C": {"log10_of_the_rate_per_s": {"ωB97M-V": -9.3, "PBE0-D3(BJ)": -8.7, "r²SCAN-D4": -7.1, "ωB97M(2)": -9.4}, "spread_across_methods_in_powers_of_ten": 2.3, "in_ωB97M-V": {"set_by": "the saddle", "ΔH_kJ_per_mol": 257, "log10_of_the_prefactor_of_exp(−ΔH/RT)_per_s": 14.1}}, "400 °C": {"log10_of_the_rate_per_s": {"ωB97M-V": -5.8, "PBE0-D3(BJ)": -5.3, "r²SCAN-D4": -3.9, "ωB97M(2)": -5.8}, "spread_across_methods_in_powers_of_ten": 1.9, "in_ωB97M-V": {"set_by": "the saddle", "ΔH_kJ_per_mol": 257, "log10_of_the_prefactor_of_exp(−ΔH/RT)_per_s": 14.1}}}, "species": [{"species": "V(NtBu)(OiPr)3", "name": "(tert-butylimido)triisopropoxovanadium", "formula": "C13H30NO3V", "spin": "singlet", "starts_relaxed": {"by the learned potential": 52, "by DFT, until clearly higher": 2}, "in_PBE0-D3(BJ)": {"bonds_to_the_centre": [{"ligand": "NtBu", "count": 1, "distances_Å": {"V–N": 1.615}, "bond_order": 2.07, "relaxed_force_constant_N_per_m": 753, "ligand's_intrinsic_charge_e": -0.31}, {"ligand": "OiPr", "count": 3, "distances_Å": {"V–O": 1.766}, "bond_order": 0.91, "relaxed_force_constant_N_per_m": 376, "ligand's_intrinsic_charge_e": -0.36}], "angles_degrees": {"N–V–O": [109], "O–V–O": [110]}, "centre's_charge_e": {"intrinsic": 1.38, "Bader": 2.19}, "dipole_moment_D": 3.12, "highest_filled_level_eV": -7.32, "orbital_gap_eV": 6.42, "zero_point_energy_kJ_per_mol": 1108.7, "entropy_at_298_K_J_per_mol_K": 684, "strongest_harmonic_infrared_bands_[cm⁻¹,km/mol]": [[675, 324], [1031, 667], [1161, 576], [1331, 208], [3129, 217]], "atoms_Å": "V 0.000 0.000 0.000; C -2.085 -1.033 -3.035; C -2.094 -1.536 -1.592; C -3.467 -1.298 -0.963; C -1.751 -3.025 -1.554; N -1.111 -0.814 -0.843; H -2.844 -1.554 -3.622; H -1.111 -1.207 -3.495; H -2.296 0.037 -3.067; H -3.724 -0.239 -0.994; H -3.472 -1.625 0.078; H -4.233 -1.857 -1.505; H -2.477 -3.595 -2.138; H -1.766 -3.395 -0.528; H -0.758 -3.199 -1.970; C -2.219 2.686 2.179; C -2.108 1.831 0.933; C -2.426 2.609 -0.329; O -0.800 1.316 0.863; H -3.234 3.073 2.291; H -1.529 3.530 2.118; H -1.969 2.102 3.065; H -2.808 0.989 1.017; H -1.735 3.448 -0.437; H -2.326 1.968 -1.206; H -3.445 3.000 -0.298; C 2.004 -0.818 -2.843; C 1.446 0.550 -2.505; C 2.390 1.669 -2.899; O 1.203 0.643 -1.122; H 2.948 -0.979 -2.318; H 1.305 -1.599 -2.538; H 2.182 -0.911 -3.917; H 0.494 0.687 -3.033; H 2.574 1.656 -3.975; H 3.344 1.555 -2.381; H 1.966 2.637 -2.629; C -0.673 -2.576 2.380; C 0.576 -2.448 1.529; C 1.819 -2.911 2.261; O 0.762 -1.107 1.145; H -1.547 -2.226 1.827; H -0.840 -3.614 2.673; H -0.574 -1.970 3.283; H 0.451 -3.054 0.622; H 1.731 -3.962 2.543; H 2.699 -2.793 1.628; H 1.965 -2.318 3.166"}}, {"species": "V(NtBu)(OH)(OiPr)2", "name": "(tert-butylimido)(hydroxo)diisopropoxovanadium", "formula": "C10H24NO3V", "spin": "singlet", "starts_relaxed": {"by the learned potential": 48, "by DFT, until clearly higher": 2}, "in_PBE0-D3(BJ)": {"bonds_to_the_centre": [{"ligand": "NtBu", "count": 1, "distances_Å": {"V–N": 1.611}, "bond_order": 2.09, "relaxed_force_constant_N_per_m": 760, "ligand's_intrinsic_charge_e": -0.3}, {"ligand": "OH", "count": 1, "distances_Å": {"V–O": 1.788}, "bond_order": 0.9, "relaxed_force_constant_N_per_m": 363, "ligand's_intrinsic_charge_e": -0.4}, {"ligand": "OiPr", "count": 2, "distances_Å": {"V–O": 1.761}, "bond_order": 0.93, "relaxed_force_constant_N_per_m": 384, "ligand's_intrinsic_charge_e": -0.34}], "angles_degrees": {"N–V–O": [108, 109], "O–V–O": [110, 111]}, "centre's_charge_e": {"intrinsic": 1.39, "Bader": 2.19}, "dipole_moment_D": 3.77, "highest_filled_level_eV": -7.47, "orbital_gap_eV": 6.42, "zero_point_energy_kJ_per_mol": 886.3, "entropy_at_298_K_J_per_mol_K": 616, "strongest_harmonic_infrared_bands_[cm⁻¹,km/mol]": [[1032, 431], [1159, 297], [1336, 218], [3130, 142], [3137, 158]], "atoms_Å": "V 0.000 0.000 0.000; C 2.041 -2.324 -2.250; C 2.415 -1.020 -1.545; C 3.544 -1.267 -0.546; C 2.837 0.029 -2.572; N 1.274 -0.537 -0.828; H 2.903 -2.724 -2.786; H 1.236 -2.154 -2.966; H 1.707 -3.067 -1.524; H 4.435 -1.632 -1.062; H 3.245 -2.013 0.192; H 3.800 -0.345 -0.022; H 3.111 0.962 -2.078; H 2.021 0.232 -3.267; H 3.698 -0.327 -3.143; O 0.220 -0.418 1.725; H 1.004 -0.870 2.035; C -3.120 -2.221 -1.486; C -1.753 -1.612 -1.724; C -1.688 -0.834 -3.024; O -1.452 -0.762 -0.642; H -3.880 -1.438 -1.453; H -3.138 -2.757 -0.537; H -3.375 -2.919 -2.286; H -1.006 -2.415 -1.752; H -2.418 -0.022 -3.013; H -0.695 -0.401 -3.158; H -1.902 -1.483 -3.876; C 1.914 3.029 -0.018; C 0.673 2.739 -0.839; C -0.191 3.969 -1.028; O -0.102 1.747 -0.207; H 2.506 2.121 0.109; H 1.633 3.396 0.971; H 2.535 3.783 -0.506; H 0.977 2.363 -1.824; H -1.081 3.725 -1.609; H 0.363 4.751 -1.552; H -0.509 4.359 -0.059"}}, {"species": "propene", "name": "propene", "formula": "C3H6", "smiles": "C=CC", "spin": "singlet"}], "run_times": ["search over shapes, conformers and spins, with the learned potential OrbMol-v2, 3 runs (9 to 48 atoms): 18 to 485 s each on 4 vCPUs (AMD EPYC, Intel Xeon).", "PBE0-D3(BJ) relaxations and vibrations, in the DFT code (48 atoms): 787 s on 32 vCPUs (AMD EPYC).", "single points in four functionals, with PBE0's charges and bond orders, in the DFT code, 2 runs (48 atoms): 341 to 385 s each on 32 vCPUs (AMD EPYC).", "PBE0-D3(BJ) relaxations and vibrations, in the DFT code (39 atoms): 803 s on 16 vCPUs (AMD EPYC).", "single points in four functionals, with PBE0's charges and bond orders, in the DFT code (39 atoms): 393 s on 16 vCPUs (AMD EPYC).", "PBE0-D3(BJ) relaxations and vibrations, in the DFT code (9 atoms): 12 s on 4 vCPUs (AMD EPYC).", "single points in four functionals, with PBE0's charges and bond orders, in the DFT code (9 atoms): 27 s on 4 vCPUs (AMD EPYC).", "search for the saddle point, with the learned potential OrbMol-v2 (48 atoms): 1,257 s on 4 vCPUs (Intel Xeon).", "PBE0-D3(BJ) saddle search and vibrations, in the DFT code (48 atoms): 1,122 s on 32 vCPUs (Intel Xeon)."]}